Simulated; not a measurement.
{"formula": "CaZn2", "space_group": "Imma", "property": "the elastic constants, and the bulk, shear and Young's moduli", "method": {"name": "small strains, starting from the crystal as relaxed in revTPSS", "program": "VASP 6.6.1", "run_in": "revTPSS", "as_run": ["VASP strained the relaxed crystal, in revTPSS."], "in_general": "The cell is strained slightly along each independent direction, its atoms are relaxed, and the elastic constants are read from the stresses, in the ground state's own method and magnetic order. The moduli are Hill's means for a dense polycrystal at 0 K. They say how a perfect crystal gives at first, and nothing of when it yields or breaks. Our DFT code, VASP or ABINIT gives the forces and stresses, and our own scripts fit the constants to them. Outside our DFT code they also relax the atoms, and they correct VASP's stress for its cutoff."}, "notes": ["VASP strained the relaxed crystal, in revTPSS."], "structure": {"cell": {"a": 4.509, "b": 7.258, "c": 7.411}, "sites": [["Ca", "4e", 0, 0.25, 0.0533], ["Zn", "8h", 0, 0.0651, 0.6642]], "relaxed_in": "revTPSS", "starting_structure": "a calculated one from the Materials Project"}, "values": {"bulk_modulus_in_GPa": 51, "shear_modulus_in_GPa": 28, "Young's_modulus_in_GPa": 71}, "notes_on_the_results": {"notes": ["Elastic constants in GPa (atoms relaxed under strains of about 2%, x along a and y in the plane of a and b): C₁₁ = 117, C₁₂ = 13.8, C₁₃ = 36.4, C₂₂ = 97.7, C₂₃ = 35.8, C₃₃ = 74.2, C₄₄ = 25.1, C₅₅ = 36.7, C₆₆ = 18.8.", "A polycrystal, by Hill's mean: bulk modulus 51.0 GPa, shear modulus 28.0 GPa, Young's modulus 71.0 GPa, Poisson's ratio 0.27."]}, "run_times": {"this_calculation": ["The learned potential PET-OMat, finite-difference Hessian to precondition DFT's relaxation, 6 runs (6 atoms): 12 to 13 s each on 4 vCPUs (AMD EPYC), summing to 73 s.", "VASP, revTPSS relaxation in a fixed cell for the elastic constants, 6 runs (6 atoms, 15×15×15 k-mesh): from 19 min (2 steps) to 2.0 h (3 steps) on 32 vCPUs (AMD EPYC), summing to 3.8 h.", "Together these used 121 vCPU-hours."]}}